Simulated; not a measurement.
{"material": "amorphous In₂O₃", "defect": "Ag in place of In", "method": "These results are calculated by density functional theory, in the hybrid HSE06 unless a key names another functional. The film is modelled by 6 periodic cells, with no surface, which were chosen from 8 for a low energy and a wide gap. First the learned potential PET-MAD-S 1.6 quenched them from the melt at about 60 K/ps, with springs to keep hot anions from pairing. r²SCAN then aged each by keeping whichever of over 100 local disturbances lowered it, and r²SCAN+rVV10 relaxed it to zero stress. Plain r²SCAN then relaxed its atoms once more. Each site is a random In atom of a cell. The film only relaxes about the defect, and isn't melted or annealed with it, so an impurity that was there during growth may be bonded otherwise. Our plane-wave PAW DFT code relaxed each charge at fixed volume and spin, first in r²SCAN (500 eV) from distorted starts and from the neighbouring charges' structures, and then in HSE06 (450 eV) from the best of those, at the k-point (¼, ¼, ¼), with Γ too for the band edges. Spin–orbit coupling and zero-point motion are left out. Charged cells have Kumagai and Oba's correction, and vertical levels that of Gake et al., both in our own code, with the film's dielectric constants from perturbation theory in r²SCAN, at Γ in one to three of its cells.", "known_error": "In our tests, mostly on vacancies, H and main-group guests in oxides and nitrides, a site's thermodynamic level in HSE06 moved by 0.05 eV in VASP at the same structures (root mean square), by 0.2 in a cell four times as large, and by 0.2 with 60% more starts, which moved a mean of six sites by 0.1. Most hardly moved, and a few by 1 eV or more. Those starts moved HSE06's vertical levels by 0.4 eV, and formation energies in both HSE06 and r²SCAN by 0.2, apart from two sites in Si₃N₄. Where we compared them, HSE06's gaps of such cells lay from about 1.5 eV under measured ones (SiO₂ and AlN) to about 1 over (Nb₂O₅), so whether a level near an edge is in a real film's gap isn't settled.", "check_against_measurements": "In HSE06, eleven vertical levels in amorphous oxides were 0.9 eV from measured absorption, photoemission and detrapping energies (root mean square), which misses our bar of 0.6, though an absorption also has the attraction that these leave out. The error in a change was 1.2 eV, against 2.1 for predicting none. HSE06's thermodynamic levels in two silicate glasses failed against redox potentials in melts: under 80% of pairs were in order, and changes were worse than predicting none. A melt compensates each charge and these cells don't, and the errors follow the defect's charge, by about 1 eV for each unit.", "definitions": "A level is the Fermi level at which two relaxed charges are equal in energy, whatever barrier lies between them. A vertical level keeps the atoms of its first charge, and has no attraction between electron and hole. Each method's edges are its own highest filled and lowest empty levels of the same cell with nothing added. They can be tail states, and they and the film's own traps can lie on the miscoordinated atoms that a fast quench leaves. U is the level at which a charge gains an electron less that at which it loses one. It is given only at sites where every carrier is on or beside the defect, and the spin on the Ag changes in both steps with no bond between anions made or broken, so its mean needn't be the difference of the mean levels. A carrier counts as spread if under about half of it lies in a sphere of 15 atoms' volume. So small a cell can't hold a shallow, hydrogen-like state. A state with no unpaired electron is spin-restricted. Each method has its own state of each charge, which is the lowest that it found, except that one with a spread carrier has to be 0.7 eV lower to count, and one with a carrier trapped elsewhere 0.5 eV. Charges that weren't tried can be lower, as the film itself can trap further carriers. A bond is any contact within 0.45 Å of the covalent radii's sum that no third atom bridges at over 80°. Formation energies have the Fermi level at the method's own valence edge, and exchange atoms with fcc Ag and tetragonal In. They leave out what the glass itself gained, where undoing the defect shows a gain. If the Ag held all the change, its formal valence would be the charge plus 3. An atom's spin or share is that in its Voronoi cell.", "charges_tried": ["+1", "0", "−1", "−2"], "site": "2 of 6", "place_angstrom": [7.06, 9.64, 9.37], "bonds_of_the_In_that_was_there_in_r2scan": "O at 2.05, O at 2.10, O at 2.16, O at 2.17, O at 2.23 Å", "the_host_cells_atoms_by_number_of_bonds_in_r2scan": {"In": {"5": 19, "6": 22, "7": 1}, "O": {"3": 18, "4": 45}}, "structure_before_relaxing_made_from_the_r2scan_host": {"lattice_angstrom": [[11.011, 0.068, -0.165], [0.068, 11.144, -0.133], [-0.165, -0.133, 11.095]], "positions_angstrom": {"In1": [7.03, -0.02, 6.07], "In2": [4.35, 1.04, 2.38], "In3": [1.5, 3.74, 6.11], "In4": [4.07, 0.59, 5.66], "In5": [9.76, 1.9, 5.85], "In6": [2.06, 3.99, 1.46], "In7": [8.96, 6.76, 9.19], "In8": [4.43, 3.68, 4.16], "In9": [1.28, 1.37, 3.25], "In10": [10.32, 9.56, 10.02], "In11": [4.22, 0.92, 9.65], "In12": [7.34, 2.62, 3.41], "In13": [8.69, 1.76, 9.04], "In14": [-0.02, 4.13, 9.11], "In15": [7.25, 8.34, 1.1], "In16": [4.7, 8.83, 3.57], "In17": [3.18, 4.11, 9.5], "In18": [10.09, 4.4, 3.82], "In19": [7.63, 0.73, 0.72], "In20": [4.25, 5.98, 6.35], "In21": [1.49, 9.85, 4.96], "In22": [9.9, 9.94, 6.85], "In23": [6.92, 6.03, 3.45], "In24": [5.56, 6.45, 9.33], "In25": [1.92, 6.56, 4.07], "In26": [0.68, 6.75, 7.15], "In27": [6.13, 3.58, 0.26], "In28": [6.62, 7.95, 6.31], "In29": [1.81, 6.92, 10.54], "In30": [9.26, 10.92, 3.19], "In31": [5.74, 3.12, 7.5], "In32": [9.79, 3.22, 0.81], "In33": [9.64, 7.81, 4.27], "In34": [10.13, 6.5, 1.19], "In35": [8.12, 4.97, 6.66], "In36": [1.24, 9.05, 1.87], "In37": [1.43, 0.95, 7.62], "In38": [1.14, 0.89, 10.77], "In39": [4.53, 5.98, 1.22], "In40": [3.15, 8.77, 7.74], "In41": [4.33, 9.76, 0.11], "O42": [5.11, 10.19, 2.05], "O43": [9.52, 5.24, 10.54], "O44": [8.65, 11.01, 9.92], "O45": [2.85, 0.16, 3.95], "O46": [2.54, 7.28, 6.13], "O47": [4.61, 4.86, 8.09], "O48": [2.59, 8.57, 3.64], "O49": [8.52, 7.2, 2.42], "O50": [8.08, 10.14, 1.71], "O51": [0.18, 7.49, 3.02], "O52": [2.35, 1.99, 9.32], "O53": [7.79, 3.33, 7.94], "O54": [5.53, 1.05, 7.16], "O55": [5.88, -0.08, 10.57], "O56": [8.72, 9.61, 4.87], "O57": [3.71, 6.19, 10.29], "O58": [3.35, 0.65, 0.51], "O59": [6.16, 1.99, 1.69], "O60": [5.39, 7.1, 4.83], "O61": [9.91, 8.45, 8.28], "O62": [7.83, 2.53, 10.87], "O63": [9.98, 5.62, 7.68], "O64": [8.27, 4.38, 2.69], "O65": [6.4, 5.63, 0.02], "O66": [8.12, 6.62, 5.2], "O67": [0.27, 2.66, 4.56], "O68": [1.69, 4.87, 7.91], "O69": [3.0, 2.7, 2.93], "O70": [0.55, 10.55, 0.57], "O71": [0.06, 2.7, 7.42], "O72": [5.48, 9.96, 5.2], "O73": [7.41, 9.51, 7.35], "O74": [1.59, 7.82, 8.71], "O75": [5.72, 7.46, 2.23], "O76": [2.99, 4.85, 5.04], "O77": [5.36, 1.8, 4.26], "O78": [8.74, 3.63, 5.21], "O79": [0.32, 10.54, 3.27], "O80": [2.81, 2.13, 6.41], "O81": [2.68, 5.85, 2.25], "O82": [4.92, 7.66, 7.63], "O83": [0.08, 0.13, 6.09], "O84": [0.31, 5.56, 5.18], "O85": [8.73, 0.65, 7.25], "O86": [5.87, 4.4, 5.75], "O87": [5.76, 8.32, 10.48], "O88": [10.94, 4.69, 1.92], "O89": [8.12, 1.07, 4.62], "O90": [10.43, 2.46, 10.0], "O91": [9.04, 1.66, 2.17], "O92": [0.21, 7.83, 0.25], "O93": [3.97, 3.93, 0.47], "O94": [3.68, 10.12, 9.2], "O95": [0.08, 8.41, 5.86], "O96": [0.82, 2.22, 1.38], "O97": [8.41, 8.28, 10.51], "O98": [1.36, 4.76, 10.62], "O99": [7.26, 6.47, 7.96], "O100": [0.39, 10.95, 8.88], "O101": [2.91, 8.42, 0.78], "O102": [5.14, 2.74, 9.5], "O103": [5.55, 4.65, 2.72], "O104": [2.72, 10.44, 6.56], "Ag105": [7.06, 9.64, 9.37]}}, "gap_in_hse06_ev": 2.09, "gap_in_r2scan_ev": 1.08, "levels": [{"charges": "+1/0", "above_valence_edge_in_hse06_ev": 0.9, "below_conduction_edge_in_hse06_ev": 1.19, "above_valence_edge_in_r2scan_ev": -0.39, "notes_on_hse06": ["Here the spin changes on the atoms beside the Ag, and hardly on the Ag itself."]}, {"charges": "0/−1", "above_valence_edge_in_hse06_ev": 1.18, "below_conduction_edge_in_hse06_ev": 0.91, "above_valence_edge_in_r2scan_ev": 0.63}, {"charges": "−1/−2", "above_valence_edge_in_hse06_ev": 1.92, "below_conduction_edge_in_hse06_ev": 0.18, "above_valence_edge_in_r2scan_ev": 1.38}], "vertical_levels": [{"from_charge": "+1", "to_charge": "0", "above_valence_edge_in_hse06_ev": 2.6, "below_conduction_edge_in_hse06_ev": -0.51, "notes_on_hse06": ["Here it lies within the conduction band."]}, {"from_charge": "0", "to_charge": "−1", "above_valence_edge_in_hse06_ev": 2.44, "below_conduction_edge_in_hse06_ev": -0.35, "notes_on_hse06": ["Here it lies within the conduction band."]}, {"from_charge": "−1", "to_charge": "0", "above_valence_edge_in_hse06_ev": 0.19, "below_conduction_edge_in_hse06_ev": 1.9}, {"from_charge": "−1", "to_charge": "−2", "above_valence_edge_in_hse06_ev": 2.99, "below_conduction_edge_in_hse06_ev": -0.9, "notes_on_hse06": ["Here it lies within the conduction band."]}, {"from_charge": "−2", "to_charge": "−1", "above_valence_edge_in_hse06_ev": 0.89, "below_conduction_edge_in_hse06_ev": 1.2}], "u_by_charge_in_hse06_ev": {"−1": 0.74}, "states_in_hse06": [{"charge": "+1", "unpaired_electrons": 1, "carriers": "on or beside the defect", "lowest_of_the_charges_tried_at_fermi_levels": "below 0.90 eV", "formation_energy_in_r2scan_ev": 4.98, "correction_included_in_hse06_ev": 0.07, "bonds_of_the_added_Ag": "O at 2.25, O at 2.27, O at 2.32 Å", "new_bonds_between_anions": ["O55–O94 at 1.31 Å"], "atoms_with_most_spin": [{"atom": "O55", "spin": 0.5, "from_the_added_atom_angstrom": 2.6, "bonds": "O at 1.31, In at 2.33 Å"}, {"atom": "O94", "spin": 0.4, "from_the_added_atom_angstrom": 3.2, "bonds": "O at 1.31, In at 2.21, In at 2.25 Å"}], "other_minima": [{"uncorrected_energy_over_this_in_hse06_ev": 0.44, "unpaired_electrons": 1, "carriers": "some trapped elsewhere in the film"}, {"uncorrected_energy_over_this_in_hse06_ev": 0.51, "unpaired_electrons": 1}, {"uncorrected_energy_over_this_in_hse06_ev": 0.94, "unpaired_electrons": 3, "carriers": "some trapped elsewhere in the film"}, {"uncorrected_energy_over_this_in_hse06_ev": 1.4, "unpaired_electrons": 3, "carriers": "some trapped elsewhere in the film"}], "unpaired_electrons_tried_in_either_method": [1, 3], "starts": {"HSE06": 7, "r²SCAN": 25}, "largest_force_ev_per_angstrom": 0.029, "relaxed_positions_of_atoms_that_moved_over_0.15_angstrom": {"In1": [7.35, -0.18, 5.87], "In2": [4.38, 0.9, 2.45], "In3": [1.67, 3.67, 6.04], "In4": [4.25, 0.55, 5.68], "In5": [9.99, 1.8, 5.89], "In6": [1.98, 4.01, 1.32], "In8": [4.43, 3.72, 3.85], "In10": [9.58, 9.48, 10.63], "In11": [3.95, 1.57, 10.5], "In12": [7.35, 2.89, 4.18], "In13": [8.5, 1.83, 8.98], "In14": [0.08, 4.02, 9.05], "In15": [7.1, 8.46, 1.23], "In17": [3.23, 4.31, 9.33], "In19": [7.63, 0.91, 0.72], "In22": [10.16, 9.98, 7.35], "In24": [5.57, 6.65, 9.32], "In27": [6.14, 3.75, 0.22], "In29": [1.66, 6.97, 10.46], "In30": [9.36, 11.06, 2.96], "In33": [9.55, 7.92, 4.33], "In34": [9.9, 6.54, 1.22], "In35": [8.27, 5.03, 6.75], "In37": [1.66, 0.96, 7.66], "In38": [0.79, 0.8, 10.7], "In39": [4.46, 6.09, 1.14], "In40": [3.11, 8.67, 7.58], "In41": [4.21, 9.63, 0.31], "O42": [5.27, 10.11, 2.07], "O44": [8.35, 11.17, 9.92], "O47": [4.74, 4.93, 7.91], "O49": [8.39, 7.22, 2.56], "O50": [8.31, 10.18, 1.35], "O52": [2.19, 2.03, 9.49], "O54": [5.94, 1.16, 6.72], "O55": [4.44, -0.19, 9.05], "O56": [8.58, 9.7, 4.31], "O58": [3.15, 0.36, 0.68], "O59": [5.7, 1.65, 0.9], "O61": [9.82, 8.55, 8.8], "O62": [7.76, 2.7, 10.88], "O64": [8.22, 4.37, 2.99], "O65": [6.29, 5.77, -0.04], "O67": [0.42, 2.62, 4.53], "O68": [1.81, 4.86, 7.81], "O69": [3.03, 2.67, 2.72], "O70": [0.26, 10.53, 0.63], "O71": [0.3, 2.68, 7.38], "O73": [7.86, 9.41, 7.03], "O76": [3.11, 4.82, 4.95], "O77": [5.48, 1.87, 3.96], "O78": [9.02, 3.63, 5.45], "O80": [3.07, 2.13, 6.51], "O83": [0.24, 0.06, 6.19], "O84": [0.45, 5.47, 5.19], "O85": [8.91, 0.66, 7.3], "O86": [6.08, 4.17, 5.42], "O87": [5.68, 8.55, 10.56], "O89": [8.38, 1.16, 4.6], "O90": [10.31, 2.41, 9.9], "O91": [9.07, 1.72, 2.01], "O92": [0.18, 7.77, 0.41], "O93": [3.89, 3.83, 0.27], "O95": [-0.04, 8.44, 6.03], "O97": [8.4, 7.73, 11.0], "O100": [0.64, 10.87, 8.8], "O101": [2.79, 8.32, 0.82], "O103": [5.58, 4.66, 2.42], "Ag105": [6.79, 9.74, 8.98]}}, {"charge": "0", "unpaired_electrons": 0, "carriers": "on or beside the defect", "lowest_of_the_charges_tried_at_fermi_levels": "above 0.90 eV and below 1.18 eV", "formation_energy_in_r2scan_ev": 4.58, "bonds_of_the_added_Ag": "O at 1.93, O at 2.00, O at 2.07, O at 2.18 Å", "other_minima": [{"uncorrected_energy_over_this_in_hse06_ev": 0.2, "unpaired_electrons": 0}, {"uncorrected_energy_over_this_in_hse06_ev": 0.27, "unpaired_electrons": 0}, {"uncorrected_energy_over_this_in_hse06_ev": 0.6, "unpaired_electrons": 2}], "unpaired_electrons_tried_in_either_method": [0, 2], "starts": {"HSE06": 4, "r²SCAN": 30}, "largest_force_ev_per_angstrom": 0.004, "relaxed_positions_of_atoms_that_moved_over_0.15_angstrom": {"In1": [7.19, -0.15, 5.96], "In10": [9.7, 9.38, 10.57], "In11": [4.05, 1.0, 9.85], "In22": [10.27, 10.02, 7.34], "In28": [6.66, 7.86, 6.47], "In34": [9.98, 6.52, 1.23], "In37": [1.55, 1.03, 7.58], "In38": [0.96, 0.8, 10.75], "O43": [9.57, 5.05, 10.56], "O44": [8.29, 10.93, 9.77], "O49": [8.44, 7.17, 2.61], "O50": [8.38, 10.08, 1.42], "O54": [5.75, 1.09, 6.98], "O55": [5.75, -0.02, 10.78], "O56": [8.58, 9.63, 4.6], "O58": [3.23, 0.47, 0.51], "O61": [9.78, 8.53, 8.68], "O64": [8.2, 4.38, 2.88], "O66": [8.14, 6.63, 5.35], "O70": [0.27, 10.55, 0.59], "O78": [8.88, 3.63, 5.36], "O85": [8.86, 0.59, 7.27], "O90": [10.37, 2.34, 9.92], "O92": [0.25, 7.76, 0.41], "O94": [4.3, 10.14, 8.98], "O95": [-0.01, 8.47, 6.06], "O97": [8.53, 7.66, 11.02], "O100": [0.66, 10.91, 8.8], "O101": [2.82, 8.57, 0.71], "Ag105": [6.48, 10.25, 9.06]}}, {"charge": "−1", "unpaired_electrons": 1, "carriers": "on or beside the defect", "lowest_of_the_charges_tried_at_fermi_levels": "above 1.18 eV and below 1.92 eV", "formation_energy_in_r2scan_ev": 5.22, "correction_included_in_hse06_ev": 0.08, "bonds_of_the_added_Ag": "O at 2.05, O at 2.11, O at 2.25, O at 2.46 Å", "atoms_with_most_spin": [{"atom": "Ag105", "spin": 0.46}, {"atom": "O55", "spin": 0.21, "from_the_added_atom_angstrom": 2.1, "bonds": "Ag at 2.05, In at 2.09, In at 2.14, In at 2.31 Å"}, {"atom": "O44", "spin": 0.15, "from_the_added_atom_angstrom": 2.3, "bonds": "In at 2.15, In at 2.17, In at 2.17, Ag at 2.25 Å"}], "unpaired_electrons_tried_in_either_method": [1], "starts": {"HSE06": 1, "r²SCAN": 13}, "largest_force_ev_per_angstrom": 0.046, "relaxed_positions_of_atoms_that_moved_over_0.15_angstrom": {"In1": [7.2, -0.14, 5.92], "In10": [9.77, 9.41, 10.6], "In11": [4.06, 0.97, 9.84], "In22": [10.11, 10.02, 7.36], "In30": [9.31, 10.96, 3.05], "In34": [9.98, 6.53, 1.23], "In38": [0.98, 0.81, 10.76], "O43": [9.58, 5.09, 10.56], "O49": [8.44, 7.18, 2.59], "O50": [8.39, 10.1, 1.38], "O51": [0.14, 7.55, 3.17], "O54": [5.73, 1.05, 6.98], "O55": [5.76, -0.03, 10.69], "O56": [8.56, 9.65, 4.49], "O58": [3.25, 0.54, 0.58], "O61": [9.83, 8.51, 8.73], "O64": [8.22, 4.38, 2.86], "O70": [0.37, 10.53, 0.63], "O73": [7.6, 9.45, 7.21], "O78": [8.89, 3.64, 5.35], "O92": [0.29, 7.78, 0.46], "O95": [-0.07, 8.46, 6.08], "O97": [8.55, 7.68, 11.02], "O100": [0.53, 10.93, 8.82], "Ag105": [6.67, 10.08, 9.0]}}, {"charge": "−2", "unpaired_electrons": 0, "carriers": "on or beside the defect", "lowest_of_the_charges_tried_at_fermi_levels": "above 1.92 eV", "formation_energy_in_r2scan_ev": 6.59, "correction_included_in_hse06_ev": 0.4, "bonds_of_the_added_Ag": "O at 2.23, O at 2.27, O at 2.46, O at 2.55 Å", "other_minima": [{"uncorrected_energy_over_this_in_hse06_ev": 1.34, "unpaired_electrons": 2, "carriers": "some away from the defect"}], "unpaired_electrons_tried_in_either_method": [0, 2], "starts": {"HSE06": 2, "r²SCAN": 11}, "largest_force_ev_per_angstrom": 0.04, "relaxed_positions_of_atoms_that_moved_over_0.15_angstrom": {"In1": [7.21, -0.13, 5.89], "In10": [9.75, 9.44, 10.6], "In11": [4.06, 0.95, 9.85], "In19": [7.55, 0.74, 0.57], "In22": [10.04, 10.01, 7.35], "In30": [9.32, 10.99, 2.98], "In34": [9.98, 6.53, 1.21], "In38": [0.97, 0.8, 10.75], "O43": [9.57, 5.1, 10.54], "O49": [8.44, 7.16, 2.57], "O50": [8.37, 10.1, 1.34], "O51": [0.14, 7.55, 3.18], "O54": [5.73, 1.07, 6.93], "O55": [5.69, -0.03, 10.68], "O56": [8.55, 9.67, 4.36], "O58": [3.2, 0.57, 0.62], "O61": [9.86, 8.5, 8.75], "O64": [8.21, 4.37, 2.86], "O70": [0.4, 10.52, 0.65], "O73": [7.8, 9.42, 7.03], "O78": [8.92, 3.66, 5.37], "O89": [8.24, 1.13, 4.53], "O91": [8.97, 1.68, 2.03], "O92": [0.29, 7.77, 0.47], "O95": [-0.09, 8.45, 6.07], "O97": [8.55, 7.69, 11.02], "Ag105": [6.7, 9.84, 8.92]}}]}